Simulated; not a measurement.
{"formula": "La3Ni2Pt2Ge4", "space_group": "Immm", "property": "vacancy", "of": {"defect": "Ni vacancy", "charge": 0}, "method": {"name": "r²SCAN supercell, relaxed in a fixed cell", "program": "dft", "known_error": "In 25 pure metals the vacancy's energy was 0.3 eV from the measured one on average and up to 1.1 eV off; no alloy or metallic compound was checked, and of magnetic compounds only two oxides, whose O vacancies were 0.3 and 0.9 eV too high."}, "notes": ["It is in a supercell of 55 atoms that repeats every 9.5 Å.", "In the compound the chemical potential of Ni is at most its element's, and wherever it is lower, the vacancy costs less by as much.", "The values leave out spin–orbit coupling."], "values": {"formation_energy_with_its_atom_put_in_its_element_eV": 0.82, "the_same_with_no_atom_moved_eV": 1.0, "element_as": "ferromagnetic fcc Ni (space group Fm-3m)", "change_of_net_moment_muB": 0.0}, "structure": {"cell": {"a": 4.203, "b": 4.325, "c": 24.58}, "sites": [["La", "2a", 0, 0, 0], ["La", "4j", 0.5, 0, 0.3479], ["Ni", "4i", 0, 0, 0.2493], ["Pt", "4j", 0.5, 0, 0.1009], ["Ge", "4i", 0, 0, 0.4489], ["Ge", "4j", 0.5, 0, 0.2042]], "relaxed_in": "r²SCAN", "starting_structure": "a calculated one from the Open Quantum Materials Database"}, "ground_state": {"method": "r²SCAN", "program": "dft", "energy_above_hull_meV_per_atom": 9, "magnetic_order": "none"}, "notes_on_the_results": {"notes": ["Relaxing moves the nearest atoms: 4 Ge by 0.04 Å outwards on average.", "The vacancy is set against the supercell relaxed without it, which lies 0.02 eV under the undistorted crystal. A learned potential (PET-OMat) gave DFT its first guess, and found no other low minimum by pushing the atoms around this vacancy."]}, "run_times": {"this_property": ["The learned potential PET-OMat, relaxations of a supercell with a vacancy (54 atoms, 1 defect position): 46 s on 16 vCPUs (AMD EPYC).", "r²SCAN relaxation in a fixed cell, 2 runs (18 k-points, 5 steps): 90 s (55 atoms) and 2.3 min (54 atoms) on 16 vCPUs (Intel Xeon).", "r²SCAN single point, 6 runs: from 75 s (54 atoms, 18 k-points) to 8.1 min (55 atoms, 144 k-points) on 16 vCPUs (Intel Xeon), summing to 23 min.", "r²SCAN single point (11 atoms, 90 k-points): 46 s on 4 vCPUs (Intel Xeon).", "Together these used 7.5 vCPU-hours.", "Its runs, timed or not, include those on the perfect crystal, but not any shared ones behind its element's energy."]}}